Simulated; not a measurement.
{"formula": "Sr2Si5N8", "space_group": "Pmn2_1", "property": "relaxed structure and ground state", "method": {"name": "vdW-DF3-opt2", "program": "VASP 6.6.1", "in_general": "The crystal is relaxed with density functional theory in VASP, a plane-wave PAW code, using vdW-DF3-opt2, a nonlocal van der Waals functional, with spin. DFT starts from a learned potential's guess (PET-MAD or PET-OMat) where that lies near the starting structure, and from the starting structure too where the guess goes far. A few collinear magnetic orders are tried wherever a moment survives, and the relaxation keeps the starting symmetry unless such an order lowers it. All this is at 0 K, for perfectly ordered crystals, without zero-point energy, spin–orbit coupling or a Hubbard U. VASP gives the energies, forces and stresses, and our own optimiser moves the atoms and the cell, with the stress corrected for the finite cutoff."}, "values": {"volume_Å3_per_atom": 12.2, "density_g_per_cm3": 3.88, "formation_energy_eV_per_atom": -1.347, "band_gap_eV": 3.12, "least_direct_gap_eV": 3.16, "magnetic_order": "none"}, "structure": {"cell": {"a": 5.72, "b": 6.835, "c": 9.361}, "sites": [["Sr", "2a", 0, 0.1174, 0], ["Sr", "2a", 0, 0.1291, 0.3674], ["Si", "2a", 0, 0.5804, 0.9067], ["Si", "2a", 0, 0.5987, 0.4655], ["Si", "2a", 0, 0.9455, 0.6902], ["Si", "4b", 0.2478, 0.6672, 0.1846], ["N", "2a", 0, 0.4134, 0.594], ["N", "2a", 0, 0.5713, 0.0962], ["N", "2a", 0, 0.8114, 0.8473], ["N", "2a", 0, 0.8275, 0.5283], ["N", "4b", 0.2497, 0.086, 0.6958], ["N", "4b", 0.2493, 0.5556, 0.3565]], "relaxed_in": "vdW-DF3-opt2", "starting_structure": "a calculated one from the Materials Project", "before_relaxation": {"space_group": "Pmn2_1", "cell": {"a": 5.708, "b": 6.839, "c": 9.331}, "sites": [["Sr", "2a", 0, 0.1175, 0], ["Sr", "2a", 0, 0.1288, 0.3683], ["Si", "2a", 0, 0.5801, 0.907], ["Si", "2a", 0, 0.5981, 0.4662], ["Si", "2a", 0, 0.9453, 0.6907], ["Si", "4b", 0.2483, 0.6672, 0.1852], ["N", "2a", 0, 0.4141, 0.5949], ["N", "2a", 0, 0.5747, 0.0964], ["N", "2a", 0, 0.8091, 0.8459], ["N", "2a", 0, 0.8251, 0.5301], ["N", "4b", 0.247, 0.0873, 0.6963], ["N", "4b", 0.2494, 0.5559, 0.3571]]}}, "notes_on_the_results": {"notes": ["Relaxed Sr₂Si₅N₈: space group Pmn2_1, 30 atoms in the primitive cell, 12.20 Å³ per atom, 3.88 g/cm³", "Neighbours: Sr1 has 10 N at 2.53 to 3.23 Å and 1 Si at 3.13 Å [1 more N at 3.84 Å]. Sr2 has 8 N (6 at 2.55 to 2.89 and 2 at 3.25 Å) [2 more N at 3.40 Å]. Si1, Si2 and Si4 have 4 N at 1.67 to 1.78 Å [SiN₄ tetrahedron, angles 104 to 116°]. Si3 has 4 N (3 at 1.72 and 1 at 1.73 Å) [SiN₄ tetrahedron, angles 106 to 120°]. N1 has 3 Si (1 at 1.75 and 2 at 1.76 Å) and 1 Sr at 2.88 Å. N2 has 3 Si at 1.77 Å and 1 Sr at 3.23 Å. N3 and N4 have 2 Si at 1.67 to 1.73 Å (139 to 141° apart) and 3 Sr (1 at 2.53 to 2.55 and 2 at 2.89 to 2.90 Å). N5 has 2 Si at 1.69 and 1.72 Å (124° apart) and 3 Sr (1 at 2.61, 1 at 2.71 and 1 at 3.19 Å). N6 has 3 Si (1 at 1.77 and 2 at 1.78 Å) and 2 Sr at 2.98 and 3.25 Å. The shortest Si–Si distance is 2.83 Å and Sr–Sr 3.44 Å.", "Formation energy: −1.347 eV per atom, from fcc Sr (space group Fm-3m), Si (space group Fd-3m) and N₂ molecules.", "Magnetism: no moments survive from a start with parallel spins.", "Band gap (vdW-DF3-opt2): 3.12 eV, indirect, from a point near k = (0, 0.2, 0) to Γ. At their nearest, the two edges' k-points lie 0.18 Å⁻¹ apart. The least direct gap is 3.16 eV, at Γ. Here k is in the reciprocal axes of the conventional cell."]}, "run_times": {"this_calculation": ["VASP, vdW-DF3-opt2 single point, 2 runs (30 atoms): 1.7 min (18 k-points, spin-polarised, light settings) and 2.1 min (72 k-points) on 32 vCPUs.", "The learned potential PET-OMat, finite-difference Hessian to precondition DFT's relaxation (30 atoms): 19 s on 4 vCPUs (AMD EPYC).", "VASP, vdW-DF3-opt2 relaxation (30 atoms, 18 k-points, 3 steps): 2.7 min on 32 vCPUs (AMD EPYC).", "VASP, vdW-DF3-opt2 single point with band energies (30 atoms, 36 k-points, bands at 77 k-points): 3.9 min on 32 vCPUs (AMD EPYC).", "Together these used 5.5 vCPU-hours."]}}